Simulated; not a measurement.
{"formula": "Na2Cu(CO3)(SO4)", "space_group": "P2_1/m", "property": "magnetic ground state among collinear orders", "method": {"name": "r²SCAN", "program": "dft", "known_error": "On insulators without a U in our tests, it told rightly whether a magnet has a net moment or is an antiferromagnet in 124 of 135, missed measured ordered moments by 0.4 μB on average, and gave an order to 9 of 22 that really have none. Its competing phases and elements may have used any of our builds. Put on one zero, their energies agreed within 0.13 meV per atom in nine of ten, but about one magnetic run in fifty ended in another state."}, "notes": ["The moments are spins alone, and a site's is that within a sphere whose radius is about 0.4 of its atom's shortest bond.", "A label such as O2 counts that element's sites, in the structure's order."], "caution": "Some of these results are doubtful; see the notes after them.", "structure": {"cell": {"a": 4.997, "b": 7.162, "c": 8.547, "beta": 91.78}, "sites": [["Na", "4f", 0.2439, -0.0027, 0.2712], ["Cu", "2e", 0.7864, 0.25, 0.1409], ["C", "2e", 0.7279, 0.25, 0.4174], ["S", "2e", 0.2838, 0.25, 0.9075], ["O", "2e", 0.1606, 0.25, 0.0648], ["O", "2e", 0.5306, 0.25, 0.3133], ["O", "2e", 0.5845, 0.25, 0.9361], ["O", "2e", 0.6955, 0.25, 0.561], ["O", "2e", 0.9605, 0.25, 0.3533], ["O", "4f", 0.207, 0.081, 0.8209]], "relaxed_in": "r²SCAN", "starting_structure": "a calculated one from the Materials Project"}, "values": {"magnetic_order": "ferromagnetic", "kind_of_order_is_decided_in_this_method": false, "net_moment_μB_per_formula_unit": 1.0, "magnetisation_T": 0.076, "site_moments_μB": {"Cu": 0.63, "O2": 0.09, "O3": 0.03, "O5": 0.11}, "list_of_orders": [{"order": "spins opposed in none of the Cu–Cu pairs at 4.85 Å, none at 5.00 Å and all at 7.36 Å", "energy_meV_per_magnetic_atom": 0.0}, {"order": "parallel spins", "energy_meV_per_magnetic_atom": 0}, {"order": "spins opposed in half of the Cu–Cu pairs at 4.85 Å, none at 5.00 Å and half at 7.36 Å", "energy_meV_per_magnetic_atom": 0.1}, {"order": "spins opposed in all of the Cu–Cu pairs at 4.85 Å, none at 5.00 Å and none at 7.36 Å", "energy_meV_per_magnetic_atom": 0.2}]}, "ground_state": {"method": "r²SCAN", "program": "dft", "energy_above_hull_meV_per_atom": 32}, "notes_on_the_results": {"notes": ["By their coarse meshes of k-points, the list's energies can be several meV off.", "The lowest orders that were compared lie within 1 meV per magnetic atom of each other, so in this method the crystal would order only below about 10 K, if at all, unless other pairs of spins couple more strongly.", "The magnetic order is undecided, since the lowest states are too close to rank with confidence. One of them has opposed spins and no net moment, and the values are for another.", "This is the lowest state found from 12 collinear starts. The list's distances and energies, per Cu, are from rougher runs with fewer k-points, on the structure relaxed from parallel spins. With the full k-points, and relaxed only where that promised a gain, the best other state lies within 0.1 meV per Cu of it. In the rougher runs, an opposed order at +0.1 meV per Cu has a gap in r²SCAN that is 0.15 eV wider than parallel spins'. The list leaves out further states, from +0.2 up.", "Without a U, the gap in r²SCAN of a compound with moments on an open d shell can be several times too narrow."]}}